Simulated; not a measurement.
{"formula": "Ba2Zn(BO3)2", "space_group": "R-3m", "property": "Bader charges", "method": {"name": "r²SCAN, with Bader's analysis of the density", "program": "our DFT code", "known_error": "In our tests on over 100 crystals, our DFT code's and VASP's mean charges of an element differed by 0.01 e in the median, and by about 0.3 e at most, in perchlorates, where our DFT code's match a calculation with all the electrons."}, "notes": ["A Bader charge is not an oxidation state: in a salt it's usually smaller, and in an alloy it also counts how the atoms share the space.", "Our own script averages the atoms' charges, and gives any maximum of the density on a bond between two like atoms of a non-metal or metalloid to those atoms.", "The remaining notes are on the crystal's structure and ground state.", "The gap in r²SCAN is typically 20 to 30% too narrow, by our tests."], "caution": "The crystal's structure or ground state is in some doubt; see the notes after the results.", "structure": {"cell": {"a": 5.361, "c": 16.569}, "sites": [["Ba", "6c", 0, 0, 0.2239], ["Zn", "3a", 0, 0, 0], ["B", "6c", 0, 0, 0.4107], ["O", "18h", 0.1493, 0.8507, 0.5893]], "relaxed_in": "r²SCAN", "starting_structure": "a calculated one from the Open Quantum Materials Database"}, "values": {"mean_charges_e": {"Ba": 1.6, "Zn": 1.43, "B": 2.38, "O": -1.57}, "mean_basin_volumes_Å3": {"Ba": 21.6, "Zn": 8.8, "B": 1.6, "O": 13.7}}, "ground_state": {"method": "r²SCAN", "program": "our DFT code", "energy_above_hull_meV_per_atom": 22, "magnetic_order": "none"}, "notes_on_the_results": {"notes": ["The remaining notes are on the crystal's structure and ground state.", "The crystal lies 22 meV per atom above another structure of this formula, in space group Pca2_1."]}, "run_times": {"this_property": ["Our DFT code, r²SCAN single point with Bader charges (11 atoms, 320 k-points): 16 s on 4 vCPUs (AMD EPYC)."]}}